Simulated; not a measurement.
{"formula": "NdVO4", "space_group": "I4_1/amd", "property": "the gap and the moments in HISS, a hybrid with two range separations", "method": {"name": "a middle-range hybrid, starting from the crystal as relaxed in r²SCAN", "program": "dft", "run_in": "HISS", "in_general": "HISS has exact exchange only at middle range (Lucero et al., 2012). Spin–orbit coupling and zero-point motion are left out. Allowing for those, in our tests it usually beat HSE06 in main-group semiconductors above 1.5 eV (tetrahedral ones mostly within 0.3), copper and silver halides, and wide-gap ionic crystals, though there it stays too narrow. Narrower gaps were too wide, and transition-metal oxides' by up to 3 eV. The DFT code gives the levels and the moments, and our own scripts find the band edges among them.", "caveats": ["The 4f electrons of Nd are held in the core, so these bands lack their levels, some of which may really lie inside a gap.", "The authors of HISS fitted its three parameters partly to the band gaps of a small set of solids, and this crystal may have been among them.", "Our PAW files hold the 4f electrons of Nd in the core, as those of a trivalent ion, so its 4f moments and levels are left out unless a method treats that shell by name."]}, "notes": ["The DFT code calculated the crystal as relaxed in r²SCAN, with no atom moved, in HISS, which has exact exchange only at middle range, on PBE: at most 36%, where two electrons are 0.8 Å apart, and none where they meet or are far apart.", "The 4f electrons of Nd are held in the core, so these bands lack their levels, some of which may really lie inside a gap."], "values": {"band_gap_by_HISS_in_eV": 5.23, "excess_of_the_least_direct_gap_over_the_band_gap_by_HISS_in_eV": 0}, "structure": {"origin_choice": 2, "cell": {"a": 7.362, "c": 6.437}, "sites": [["Nd", "4a", 0, 0.75, 0.125], ["V", "4b", 0, 0.25, 0.375], ["O", "16h", 0, 0.0708, 0.2062]], "relaxed_in": "r²SCAN", "starting_structure": "a measured one from the Crystallography Open Database"}, "notes_on_the_results": {"notes": ["Band gap (HISS): 5.23 eV, direct, at Γ. r²SCAN's own gap is 3.38 eV, and direct."]}, "run_times": {"this_calculation": ["HISS single point with band energies (12 atoms, 3×3×3 k-mesh, bands at 5 k-points): 27 s on 16 vCPUs (AMD EPYC)."]}}